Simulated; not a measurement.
{"formula": "La2W3O12", "space_group": "C2/c", "property": "vacancy", "of": {"defect": "La vacancy", "charge": 0}, "method": {"name": "r²SCAN supercell, relaxed in a fixed cell", "program": "dft", "known_error": "In 25 pure metals the vacancy's energy was 0.3 eV from the measured one on average and up to 1.1 eV off, and five vacancies other than O's in compounds with a gap were 0.2 to 1.1 eV too low; no alloy or metallic compound was checked, and of magnetic compounds only two oxides, whose O vacancies were 0.3 and 0.9 eV too high."}, "notes": ["Only the neutral defect was calculated, though in a crystal with a gap a charged one may cost less.", "The values leave out spin–orbit coupling.", "The remaining notes are on the crystal's structure and ground state.", "In a wide-gap oxide of Ti, V, Nb, Ta, Mo or W, the gap in r²SCAN is typically 0 to 15% below the measured edge of absorption, by our tests."], "structure": {"cell": {"a": 7.902, "b": 11.846, "c": 11.717, "beta": 109.42}, "sites": [["La", "8f", 0.1816, 0.1264, 0.096], ["W", "4e", 0, 0.8819, 0.25], ["W", "8f", 0.1543, 0.3537, 0.5464], ["O", "8f", 0.0123, 0.0404, 0.8853], ["O", "8f", 0.0685, 0.3001, 0.9617], ["O", "8f", 0.1179, 0.2126, 0.4266], ["O", "8f", 0.1373, 0.4613, 0.4413], ["O", "8f", 0.1909, 0.2043, 0.7803], ["O", "8f", 0.219, 0.4223, 0.69]], "relaxed_in": "r²SCAN", "starting_structure": "a calculated one from the Materials Project"}, "values": {"formation_energy_with_its_atom_put_in_its_element_eV": null, "element_as": null, "change_of_net_moment_muB": null}, "ground_state": {"method": "r²SCAN", "program": "dft", "energy_above_hull_meV_per_atom": 0, "magnetic_order": "none"}, "notes_on_the_results": {"notes": ["Its energy isn't settled. Of the 65 atoms over 5.1 Å away, it moves 1 by more than the 0.5 Å that is allowed. The largest such move is O's 2.85 Å, so the supercell may be too small for it, or the crystal unstable. In a supercell of 102 atoms that repeats every 11.8 Å, the calculation gave 14.16 eV for the vacancy, against double hcp La (space group P6_3/mmc). The cell's net moment changed by 1.00 μB. A lone vacancy's energy in this crystal may be very different, so nothing here counts as a value. A learned potential (PET-OMat) gave DFT its first guess. Four further starting structures for DFT had a new bond between two of the vacancy's anions. Those gave no clearly lower form."]}, "run_times": {"this_property": ["The learned potential PET-OMat, relaxations of a supercell with a vacancy (101 atoms, 1 defect position): 11 min on 16 vCPUs (AMD EPYC).", "r²SCAN relaxation in a fixed cell, 33 runs (4 k-points): from 64 s (101 atoms, 13 steps) to 5.0 min (101 atoms, spin-polarised, 18 steps) on 16 vCPUs (AMD EPYC), summing to 83 min.", "r²SCAN single point, 35 runs: from 13 s (34 atoms, 48 k-points) to 2.8 min (101 atoms, 16 k-points, spin-polarised) on 16 vCPUs (AMD EPYC), summing to 38 min.", "Together these used 35 vCPU-hours.", "Its runs, timed or not, include those on the perfect crystal, but not any shared ones behind its element's energy."]}}